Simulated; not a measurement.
{"formula": "Ca2P2Se6", "space_group": "R-3", "property": "one free layer's structure and bands, and the energy to peel it off the crystal", "method": {"name": "r²SCAN+rVV10, with HSE06 for the gap that is marked so", "program": "dft", "known_error": "In our tests its exfoliation energies lay within the wide scatter of measurements for three crystals and 35% under the one measurement for a fourth, the gaps of 11 monolayers were on average a fifth narrower than tunnelling spectra give on a substrate (which itself narrows them), and the ionisation energies of three dichalcogenides were within 0.15 eV of the usual values on a substrate, so that with the narrow gaps their affinities came out 0.4 to 0.6 eV too large, while wide-gap BN's ionisation energy was 1.5 eV too small. Those tests were all without HSE06."}, "notes": ["The layer's values leave out spin–orbit coupling.", "The shortest contact between the crystal's layers is Se–Se.", "The layer was relaxed with about 14 Å of vacuum between its images, keeping its symmetry, and wasn't tested for distortions or unstable vibrations. Its cell is converged to about 0.3% by its stress, with any steps made between relaxations in fixed cells.", "The space group and the ground state are the bulk crystal's, as are the sizes of the errors in the later notes, though their warnings about the method hold for the layer too.", "The remaining notes are on the crystal's structure and ground state.", "The gap in r²SCAN+rVV10 is typically 20 to 30% too narrow, by our tests."], "caution": "Some of these results are doubtful; see the notes after them.", "structure": {"free_layer": {"layer_group_in_its_standard_setting": "p-3", "cell": {"a": 6.771, "b": 6.771, "gamma": 120.0}, "columns": ["element", "x", "y", "height_Å"], "atoms": [["Ca", 0.3333, 0.6667, -0.386], ["Ca", 0.6667, 0.3333, 0.386], ["P", 0.0, 0.0, -1.119], ["P", 0.0, 0.0, 1.119], ["Se", 0.3339, 0.2795, -1.755], ["Se", 0.7205, 0.0543, -1.755], ["Se", 0.9457, 0.6661, -1.755], ["Se", 0.0543, 0.3339, 1.755], ["Se", 0.2795, 0.9457, 1.755], ["Se", 0.6661, 0.7205, 1.755]], "relaxed_in": "r²SCAN+rVV10"}, "bulk_crystal": {"cell": {"a": 6.786, "c": 20.154}, "sites": [["Ca", "6c", 0, 0, 0.1834], ["P", "6c", 0, 0, 0.4445], ["Se", "18f", 0.0032, 0.3834, 0.2541]], "relaxed_in": "r²SCAN+rVV10", "starting_structure": "a guess, made by putting other elements into another crystal's structure, and relaxing or resizing it with learned potentials"}}, "values": {"exfoliation_energy_meV_per_Å2": 14.2, "exfoliation_energy_meV_per_atom": 57, "layer_band_gap_eV": 2.81, "layer_gap_is_direct": null, "layer_least_direct_gap_eV": 2.81, "layer_least_direct_gap_at": "K", "layer_band_gap_hse06_eV": 3.42, "layer_ionisation_energy_eV": 6.69, "layer_electron_affinity_eV": 3.88, "layer_magnetic_order": "none", "layer_thickness_between_outermost_nuclei_Å": 3.51, "layer_strain_when_freed_percent": -0.2, "layer_spacing_in_the_crystal_Å": 6.72, "shortest_contact_between_layers_Å": 3.84}, "ground_state": {"method": "r²SCAN+rVV10", "program": "dft", "energy_above_hull_meV_per_atom": 47, "magnetic_order": "none"}, "notes_on_the_results": {"notes": ["The layer's gap comes out indirect, with its valence top at M and its conduction bottom at K, but by under 0.1 eV, too little for the method to settle.", "In HSE06, by the DFT code, at the same positions and without spin–orbit coupling, the layer's gap is 3.42 eV, direct or nearly so. The crystal's gap in HSE06 is 3.25 eV.", "The remaining notes are on the crystal's structure and ground state.", "The crystal lies 47 meV per atom above another structure of this formula, a measured one (COD 1536182) in space group P2_1/c."]}, "run_times": {"this_property": ["r²SCAN+rVV10 single point, 11 runs (10 atoms): from 7 s to 14 s (both of those: 4×4×4 k-mesh) on 4 vCPUs (AMD EPYC), summing to 1.8 min.", "r²SCAN+rVV10 relaxation in a fixed cell, 3 runs (10 atoms, 16 k-points, cell with vacuum): from 7 s (6 steps) to 9 s (5 steps) on 16 vCPUs (AMD EPYC), summing to 23 s.", "r²SCAN+rVV10 single point with band energies (10 atoms, 16 k-points, bands at 17 k-points, cell with vacuum): 19 s on 4 vCPUs (AMD EPYC).", "r²SCAN+rVV10 single point with band energies (10 atoms, 16 k-points, bands at 29 k-points, cell with vacuum): 11 s on 16 vCPUs (AMD EPYC).", "HSE06 single point with band energies, 2 runs (10 atoms): 20 s (50 k-points, bands at 2 k-points) and 32 s (12 k-points, bands at 5 k-points, cell with vacuum) on 16 vCPUs (AMD EPYC).", "Together these used 31 vCPU-minutes."]}}